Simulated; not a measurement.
{"formula": "TiCo4Al5", "space_group": "P4/mmm", "property": "magnetic ground state among collinear orders", "method": {"name": "r²SCAN", "program": "dft", "known_error": "On metals of V to Ni other than oxides and halides in our tests, it told rightly whether a magnet has a net moment or is an antiferromagnet in 82 of 96, made strong magnets' net moments 14% too large on average, and gave moments to 13 of 22 that have no magnetic order. Its competing phases and elements may have used any of our builds. Put on one zero, their energies agreed within 0.13 meV per atom in nine of ten, but about one magnetic run in fifty ended in another state."}, "notes": ["The moments are spins alone, and a site's is that within a sphere whose radius is about 0.4 of its atom's shortest bond.", "A label such as Co1 counts that element's sites, in the structure's order.", "r²SCAN puts the magnetic metals Cr, Fe and Co too low in energy beside many of their compounds, so one that has been made can seem unstable, most of all where that element is among its competing phases.", "Plain r²SCAN's moments in the antiferromagnetic metals that we tested were about right where the measured ones are large, but 1 to 2 μB too high where those are about 2 μB or less. Plain r²SCAN also gives moments, small or large, to many metals that have no magnetic order."], "caution": "Some of these results are doubtful; see the notes after them.", "structure": {"cell": {"a": 2.829, "c": 15.358}, "sites": [["Ti", "1a", 0, 0, 0], ["Co", "2g", 0, 0, 0.2223], ["Co", "2g", 0, 0, 0.4077], ["Al", "1d", 0.5, 0.5, 0.5], ["Al", "2h", 0.5, 0.5, 0.1302], ["Al", "2h", 0.5, 0.5, 0.3148]], "relaxed_in": "r²SCAN", "starting_structure": "a calculated one from the Alexandria database"}, "values": {"magnetic_order": "antiferromagnetic", "kind_of_order_is_decided_in_this_method": true, "net_moment_μB_per_formula_unit": 0.0, "site_moments_μB": {"Ti": [0.33, -0.33], "Co1": [0.63, -0.63], "Co2": [0.47, -0.47]}, "list_of_orders": [{"order": "the ground state's order (spins opposed in 2/5 of the Co2–Co2 pairs at 2.82 Å and all of the Co1–Ti pairs at 3.43 Å)", "energy_meV_per_magnetic_atom": -3.9}, {"order": "spins opposed in 3/5 of the Co2–Co2 pairs at 2.82 Å and all of the Co1–Ti pairs at 3.43 Å (0.2 μB on Ti)", "energy_meV_per_magnetic_atom": -0.9}, {"order": "spins opposed in 1/5 of the Co2–Co2 pairs at 2.82 Å and all of the Co1–Ti pairs at 3.43 Å (0.2 μB on Ti and 0.2 to 0.5 μB on Co)", "energy_meV_per_magnetic_atom": -0.3}, {"order": "spins opposed in all of the Co1–Ti pairs at 3.43 Å (0.5 μB on only half of the Co)", "energy_meV_per_magnetic_atom": 0}]}, "ground_state": {"method": "r²SCAN", "program": "dft", "energy_above_hull_meV_per_atom": 24}, "notes_on_the_results": {"notes": ["By their coarse meshes of k-points, the list's energies can be several meV off.", "Spins are opposed in half of the Co1–Co1 pairs at 2.83 Å and in half of the Ti–Ti pairs at 2.83 Å. DFT often gives a metal weak moments that the real one lacks, so this one's may not be real.", "This is the lowest state found from 13 collinear starts. The list's distances and energies, per Ti or Co atom, are from rougher runs with fewer k-points, on the structure relaxed from parallel spins. With the two compared states relaxed and with the full k-points, this state lies 6.0 meV per Ti or Co atom below parallel spins. The list leaves out further states, from +0.1 up.", "In its magnetic order, a distortion strains the crystal by up to 0.7%, which is averaged out in the structure that is given."]}}